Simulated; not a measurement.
{"title": "First ligand exchange, on hydroxylated α-Al₂O₃(0001), with 15.3 bridging OH per nm²: Zr(MeCp)₂Me(OMe) binds at O–H and loses Me as CH₄", "sort": "first ligand exchange", "process": "Steps of this sort occur in a precursor's half-cycle of atomic layer deposition. These molecules and this surface are one of many combinations that were calculated for comparison, and need not be a working process.", "equation": "O–H* + Zr(MeCp)₂Me(OMe) → O–Zr(MeCp)₂(OMe)* + CH₄", "notation": "A star marks what is bound to the surface. MeCp is methylcyclopentadienyl, Me is methyl and OMe is methoxo.", "surface": "hydroxylated α-Al₂O₃(0001), with 15.3 bridging OH per nm²", "molecules": ["Zr(MeCp)₂Me(OMe), methoxo(methyl)bis(methylcyclopentadienyl)zirconium", "CH₄, methane"], "series": [{"series": "on several surfaces: Zr(MeCp)₂Me(OMe) binds at X–H and loses Me as CH₄", "what_changes": "the surface", "here": "hydroxylated α-Al₂O₃(0001), with 15.3 bridging OH per nm²"}, {"series": "on hydroxylated α-Al₂O₃(0001), with 15.3 bridging OH per nm²: M(MeCp)₂Me(OMe) binds at O–H and loses Me as CH₄", "what_changes": "the central atom M", "here": "Zr"}], "method": {"slab": "The slab was cut from the bulk crystal, with 4 Al–O₃–Al layers, of which the lowest is held. Each outer Al was replaced by three H. Its back is bare and relaxed. The cell has r²SCAN+rVV10's own lattice constants. For this record DFT relaxed all but the 35 held atoms of the slab's 154 (Al₄₉H₂₁O₈₄), in a periodic cell of 12.58 by 12.58 Å at 120° (1.37 nm²) that is 27.5 Å high. Any DFT that went into making the slab beforehand, as for its lattice constants, was done in our DFT code, another plane-wave PAW code.", "dft": "Plane-wave PAW DFT in VASP 6.6.1, with a cutoff of 500 eV, the Γ point alone, Gaussian smearing of 0.01 eV and a dipole correction. Each gas is one molecule in a box, at the same cutoff. The PAW datasets are VASP's Al, C_GW_new, H_GW, O_GW_new and Zr_sv_GW, whose projectors are applied in real space on slabs. Structures were converged on r²SCAN+rVV10's own forces, to 0.03 eV/Å unless a doubt says otherwise, by our optimiser, in which a learned potential only chooses the next point. Each energy is then a single point from a fresh start, with its total moment held at a whole number. Where a closed shell on a slab had orbitals that polarise easily, or a narrow gap, a start with opposed moments was tried too, and a triplet if that won, if the gap was narrow or, in r²SCAN+rVV10, if one atom had filled and empty levels close together. A molecule with a small gap was tried at other total moments. Other methods began from r²SCAN+rVV10's moments, and on a slab kept an open shell's total. The lowest state is given, and that search can miss a lower one. The values in HSE06-D3(BJ), rev-vdW-DF2 and RPBE are such single points on r²SCAN+rVV10's structures, and not those methods' own minima or saddles. RPBE has no dispersion term, so can put a state that dispersion binds, as it does a large adsorbed molecule, far too high. The values on a finer k-mesh are single points on the same structures. Short launches in RPBE start each run, seed its spins, and print the charges of r²SCAN+rVV10's orbitals, which they then hold still. Their energies and forces, of which VASP can warn, aren't used.", "search": "Paths were searched with the potential PET-MAD (PET-MAD-S 1.6, learned from r²SCAN without spin), with D3(BJ) added. From 14 choices of reacting atoms it relaxed 241 poses with the bonds half made, tried to climb from 34 of them to saddles, and drove the bonds from 20 other starts, and found 40 paths, repeats included. The choices were of these sorts: at an OH bonded to two Al, with that group's own hydrogen; at an OH bonded to two Al, with the proton of a neighbour, an OH bonded to two Al; at an OH bonded to two Al, with that group's own hydrogen, from a start that also touches an OH bonded to two Al. A second learned potential made 192 further searches for saddles and relaxed 200 poses of the adsorbed gas. 6 of the lowest paths were then tried in DFT. The record gives one that runs downhill from the gas if there is one, and otherwise the lowest, preferring those without side reactions. Each saddle has a negative curvature in DFT, and was followed down on both sides. A lower path, or another reaction altogether, may exist. Any barrier between the gas and the path's start wasn't searched for in DFT.", "zero_point_terms": "They are harmonic, from the vibrations of 12 atoms at and around the reacting bonds, with all the others held. Each is for r²SCAN+rVV10's own states, and needn't suit a method whose value is between others. None is given for a value whose free molecule isn't wholly among those atoms. DFT's are from central differences of 0.03 Å, which soften the turning of an X–H, so that a free H₂'s or HF's reads up to about 200i cm⁻¹. "}, "known_errors": ["This sort of step missed our check against measurements. Against 4 measured apparent activation energies, of silanes with silica's OH and of water with Al–CH₃, with zero-point terms added, r²SCAN+rVV10 was off by 0.27 eV on average (31% of their mean size), and too low in 2. On the same structures the error was 0.26 eV (30%) in HSE06-D3(BJ), 0.28 eV (33%) in rev-vdW-DF2, 0.48 eV (56%) in RPBE. Of 5 differences over 0.3 eV between those cases, r²SCAN+rVV10 had the right sign in 3, and was off by 0.45 eV (55%) on average. One reference was measured in supercritical CO₂, and one is our slope through two measured rates. No barrier of a metal precursor, or on a nitride, was checked. As a rough test of energies, one molecule's ligand exchanges in r²SCAN+rVV10 released this share of a whole cycle's measured heat, which includes the film's condensation: 72% for Al₂O₃. These checks, and any counts of repeated searches, are from calculations in our DFT code, another code. On our DFT code's structures for 81 cases, VASP's barriers and energies differed from that code's by a mean 0.016 eV in r²SCAN+rVV10 (1.4% of their mean size), by 0.009 eV or less in HSE06-D3(BJ) and RPBE (under 1%), and by 0.031 eV in rev-vdW-DF2 (3%). In the 38 quickest of 64 cases that were repeated whole, r²SCAN+rVV10's values differed by a median 0.013 eV (1%). But three of those searches ended with another path or site, and had values up to fourfold, or 1.5 eV, apart.", "In 97 random steps of this kind, searched with one potential, a second search with twice the tries found a path more than 0.1 eV lower, or one with no barrier, in 16, where barriers averaged 0.9 eV. Three slower ones hadn't ended, and neither search can find a mechanism that wasn't among its routes.", "In our DFT code, a finer k-mesh moved barriers and reaction energies by under 0.01 eV on average (under 1%), and by 0.17 eV at most.", "Energies are electronic ones, extrapolated to no smearing, with no zero-point, thermal or entropy terms and no spin–orbit coupling. They hold for this slab and coverage, and the slab's size wasn't varied for this case."], "doubts": ["Some of these results are doubtful; see the notes after them."], "reacting_bonds": {"site_and_mechanism": "at an OH bonded to two Al, with that group's own hydrogen, from a start that also touches an OH bonded to two Al", "bonds_to_form": ["H135–C182", "Zr155–O114"], "bonds_to_break": ["O114–H135", "Zr155–C182"], "pairs_that_the_search_drew_together": ["Zr155–O128"]}, "outcome": "One saddle was found on the path.", "values": [{"quantity": "barrier", "definition": "The energy of the saddle less that of the adsorbed complex. The path itself starts 1.52 eV above the latter, and no barrier between those two was calculated.", "eV": {"r²SCAN+rVV10": 1.62, "HSE06-D3(BJ)": 1.62, "rev-vdW-DF2": 1.63, "RPBE": 2.73, "r²SCAN+rVV10 on a finer k-mesh": 1.62}, "agreement": "The slab's 3 methods with dispersion span 0.01 eV, or 1% of r²SCAN+rVV10's value.", "zero_point_term_to_add_eV": {"r²SCAN+rVV10": -0.11}}, {"quantity": "saddle's energy from the gas", "definition": "The energy of the saddle less that of the reactants apart. It's negative where the saddle lies below the gas's level.", "eV": {"r²SCAN+rVV10": 0.61, "HSE06-D3(BJ)": 0.49, "rev-vdW-DF2": 0.74, "RPBE": 3.21, "r²SCAN+rVV10 on a finer k-mesh": 0.61}, "agreement": "The slab's 3 methods with dispersion agree on the sign, and span 0.25 eV, or 41% of r²SCAN+rVV10's value. RPBE, without dispersion, has the same sign as r²SCAN+rVV10."}, {"quantity": "reverse barrier", "definition": "The energy of the saddle less that of the path's end.", "eV": {"r²SCAN+rVV10": 2.66, "HSE06-D3(BJ)": 2.77, "rev-vdW-DF2": 2.65, "RPBE": 2.85, "r²SCAN+rVV10 on a finer k-mesh": 2.66}, "agreement": "The slab's 3 methods with dispersion span 0.12 eV, or 5% of r²SCAN+rVV10's value.", "zero_point_term_to_add_eV": {"r²SCAN+rVV10": -0.06}}, {"quantity": "largest rise", "definition": "Each method's own largest rise from one state to a later one, between the reactants and the products, among the states that it calculated. In r²SCAN+rVV10 it's from the adsorbed complex to the saddle.", "eV": {"r²SCAN+rVV10": 1.62, "HSE06-D3(BJ)": 1.62, "rev-vdW-DF2": 1.63, "RPBE": 3.21, "r²SCAN+rVV10 on a finer k-mesh": 1.62}, "agreement": "The slab's 3 methods with dispersion span 0.01 eV, or 1% of r²SCAN+rVV10's value.", "zero_point_term_to_add_eV": {"r²SCAN+rVV10": -0.11}}, {"quantity": "adsorption energy", "definition": "The energy of the adsorbed complex less that of the reactants apart. It's negative where the gas binds, before it reacts. Only places near the reacting sites were searched.", "eV": {"r²SCAN+rVV10": -1.01, "HSE06-D3(BJ)": -1.13, "rev-vdW-DF2": -0.89, "RPBE": 0.48, "r²SCAN+rVV10 on a finer k-mesh": -1.01}, "agreement": "The slab's 3 methods with dispersion agree on the sign, and span 0.24 eV, or 24% of r²SCAN+rVV10's value. RPBE, without dispersion, has the opposite sign to r²SCAN+rVV10."}, {"quantity": "reaction energy", "definition": "The energy of the products apart less that of the reactants apart. It's negative where the step releases energy. The surface after was relaxed from this path's end, and may not be in its lowest form.", "eV": {"r²SCAN+rVV10": -1.81, "HSE06-D3(BJ)": -2.01, "rev-vdW-DF2": -1.68, "RPBE": 0.3, "r²SCAN+rVV10 on a finer k-mesh": -1.81}, "agreement": "The slab's 3 methods with dispersion agree on the sign, and span 0.33 eV, or 18% of r²SCAN+rVV10's value. RPBE, without dispersion, has the opposite sign to r²SCAN+rVV10."}, {"quantity": "reaction energy before anything leaves", "definition": "The energy of the path's end less that of the reactants apart.", "eV": {"r²SCAN+rVV10": -2.05, "HSE06-D3(BJ)": -2.28, "rev-vdW-DF2": -1.91, "RPBE": 0.37, "r²SCAN+rVV10 on a finer k-mesh": -2.05}, "agreement": "The slab's 3 methods with dispersion agree on the sign, and span 0.37 eV, or 18% of r²SCAN+rVV10's value. RPBE, without dispersion, has the opposite sign to r²SCAN+rVV10."}, {"quantity": "desorption energy of what leaves", "definition": "The energy of the products apart less that of the path's end. It includes the surface's relaxation afterwards, and no barrier to it was searched for.", "eV": {"r²SCAN+rVV10": 0.24, "HSE06-D3(BJ)": 0.27, "rev-vdW-DF2": 0.24, "RPBE": -0.07, "r²SCAN+rVV10 on a finer k-mesh": 0.24}, "agreement": "The slab's 3 methods with dispersion agree on the sign, and span 0.03 eV, or 13% of r²SCAN+rVV10's value. RPBE, without dispersion, has the opposite sign to r²SCAN+rVV10.", "zero_point_term_to_add_eV": {"r²SCAN+rVV10": -0.02}}], "rate_constants": {"about": "log₁₀ of rates in s⁻¹ over one saddle at one site, by harmonic transition-state theory. Each takes its method's energies, and r²SCAN+rVV10's quantum vibrations of the atoms that the zero-point terms cover, with those under 50 cm⁻¹ raised to that. The spread is that of the methods with dispersion. It isn't the whole error, since tunnelling, other paths, anharmonic motion and the other atoms' entropy are left out. None is given where a barrier is too low for the theory, or from a molecule that the method binds by under 3kT. They haven't been checked against measurements, and aren't rates of growth or etching.", "tables": [{"of": "From the adsorbed complex over the saddle. The molecule can desorb instead, so this doesn't rank gases by how readily they react.", "rates": [{"celsius": 100, "log10_per_second": {"r²SCAN+rVV10": -7.8, "HSE06-D3(BJ)": -7.8, "rev-vdW-DF2": -7.9, "RPBE": null}, "spread_in_decades": 0.1}, {"celsius": 200, "log10_per_second": {"r²SCAN+rVV10": -3.5, "HSE06-D3(BJ)": -3.5, "rev-vdW-DF2": -3.5, "RPBE": null}, "spread_in_decades": 0.0}, {"celsius": 300, "log10_per_second": {"r²SCAN+rVV10": -0.6, "HSE06-D3(BJ)": -0.6, "rev-vdW-DF2": -0.7, "RPBE": null}, "spread_in_decades": 0.1}, {"celsius": 400, "log10_per_second": {"r²SCAN+rVV10": 1.4, "HSE06-D3(BJ)": 1.4, "rev-vdW-DF2": 1.3, "RPBE": null}, "spread_in_decades": 0.1}]}, {"of": "Backwards from the path's end over the saddle. The molecule can desorb instead, so this doesn't rank gases by how readily they react.", "rates": [{"celsius": 100, "log10_per_second": {"r²SCAN+rVV10": -24.7, "HSE06-D3(BJ)": -26.1, "rev-vdW-DF2": -24.6, "RPBE": null}, "spread_in_decades": 1.5}, {"celsius": 200, "log10_per_second": {"r²SCAN+rVV10": -17.4, "HSE06-D3(BJ)": -18.5, "rev-vdW-DF2": -17.3, "RPBE": null}, "spread_in_decades": 1.2}, {"celsius": 300, "log10_per_second": {"r²SCAN+rVV10": -12.7, "HSE06-D3(BJ)": -13.6, "rev-vdW-DF2": -12.6, "RPBE": null}, "spread_in_decades": 1.0}, {"celsius": 400, "log10_per_second": {"r²SCAN+rVV10": -9.3, "HSE06-D3(BJ)": -10.1, "rev-vdW-DF2": -9.3, "RPBE": null}, "spread_in_decades": 0.8}]}]}, "notes": ["A separate search over sites and conformers found no product of this equation alone that lies more than 0.05 eV below this path's.", "HSE06-D3(BJ)'s exact exchange is on VASP's coarser grid (PRECFOCK = Fast). "], "states": {"about": "All of these are r²SCAN+rVV10's, unless a key names another method. An atom's number is its place in the cell, and a bonded neighbour is any atom within about 1.3 times the sum of the covalent radii, which at a saddle can be a mere contact. Energies count from the surface before the step, with any arriving gas far away. An imaginary wavenumber is from DFT's curvature along a direction that the optimiser's model gave, so its size is roughly a lower limit. Stiff vibrations are the harmonic ones above 1300 cm⁻¹, of the atoms around the reacting bonds alone. A slab's gap and edges are those of the whole thin slab at its k-points, surface states and underside included, so they aren't the material's own. Where a molecule has no bound empty level, its LUMO is a state of its box. The dipole is the whole cell's, and is positive where its positive end is on top. Bader's charges are from VASP's smooth valence density, in basins that critic2 found, and in tests lay up to 0.23 e from those of our DFT code (about 6% of Si's, and 10% of H's). Bader's charges are left out where their basins were doubtful, and on a slab with covalent bonds between like atoms, where their signs can mislead. Hirshfeld's are on another scale, and are usually several times smaller. ", "in_order": [{"state": "the surface before the step", "is": "a minimum", "lengths_Å": {"O114–H135": 0.96}, "stiff_vibrations_per_cm": [3584, 3805], "bonded_neighbours_Å": {"O114": "H135 0.96, Al110 1.83, Al100 1.94", "O128": "H151 0.97, Al109 1.82, Al100 1.92", "H135": "O114 0.96"}, "bader_charges_e": {"O114": -1.45, "O128": -1.52, "H135": 0.61}, "hirshfeld_charges_e": {"O114": -0.26, "O128": -0.3, "H135": 0.15}, "gap_eV": {"r²SCAN+rVV10": 4.96, "HSE06-D3(BJ)": 5.6}, "band_edges_from_the_vacuum_eV": {"r²SCAN+rVV10": {"highest_filled": -5.57, "lowest_empty": -0.6}, "HSE06-D3(BJ)": {"highest_filled": -6.36, "lowest_empty": -0.76}}, "dipole_e_Å": 0.85}, {"state": "the arriving gas", "is": "a molecule of ZrC₁₄H₂₀O", "lengths_Å": {"Zr155–C182": 2.29}, "stiff_vibrations_per_cm": [1433, 1433, 2986, 3070, 3076], "bonded_neighbours_Å": {"Zr155": "O187 1.95, 11 C at 2.29 to 2.59", "C182": "H185 1.10, H184 1.10, H183 1.10, Zr155 2.29"}, "hirshfeld_charges_e": {"C182": -0.32}, "homo_lumo_gap_eV": {"r²SCAN+rVV10": 4.14, "HSE06-D3(BJ)": 4.94}}, {"state": "the adsorbed complex", "is": "a minimum off the path, the lowest that was found with the gas whole, which may lie at another site", "energy_eV": -1.01, "lengths_Å": {"Zr155–C182": 2.28, "O187–H141": 2.16, "H188–O128": 2.16}, "stiff_vibrations_per_cm": [1433, 1446, 2982, 3070, 3101, 3579, 3789], "bonded_neighbours_Å": {"O128": "H151 0.97, Al109 1.82, Al100 1.91", "H141": "O121 0.97", "Zr155": "O187 1.98, 11 C at 2.28 to 2.59", "C182": "H184 1.09, H185 1.10, H183 1.10, Zr155 2.28", "O187": "C186 1.41, Zr155 1.98", "H188": "C186 1.09"}, "hirshfeld_charges_e": {"O128": -0.28, "H141": 0.13, "C182": -0.3, "O187": -0.29, "H188": 0.03}, "gap_eV": {"r²SCAN+rVV10": 4.02, "HSE06-D3(BJ)": 4.88}, "dipole_e_Å": 1.07}, {"state": "the path's start", "is": "a minimum", "energy_eV": 0.51, "lengths_Å": {"H135–C182": 1.91, "Zr155–O114": 3.01, "O114–H135": 0.98, "Zr155–C182": 2.37, "Zr155–O128": 2.34}, "other_bonds_since_the_reactants": "O121–Zr155 formed, and Zr155–C156, Zr155–C157, Zr155–C159, Zr155–C169, Zr155–C170, Zr155–C172 and Zr155–C174 parted"}, {"state": "the saddle", "is": "a saddle", "energy_eV": 0.61, "lengths_Å": {"H135–C182": 1.56, "Zr155–O114": 2.46, "O114–H135": 1.1, "Zr155–C182": 2.49, "Zr155–O128": 2.34}, "angles_deg": {"O114–H135–C182": 175, "Zr155–C182–H135": 59, "H135–O114–Zr155": 61, "C182–Zr155–O114": 65}, "imaginary_wavenumber_per_cm": 290, "stiff_vibrations_per_cm": [1324, 1437, 1461, 1766, 3008, 3079, 3101, 3413], "bonded_neighbours_Å": {"O114": "H135 1.10, Al110 1.86, Al100 1.96, Zr155 2.46", "O128": "H151 0.98, Al109 1.87, Al100 2.01, Zr155 2.34", "H135": "O114 1.10, Zr155 2.15", "Zr155": "O187 1.96, O121 2.24, O128 2.34, O114 2.46, H135 2.15, C173 2.43, C160 2.46, C182 2.49, C161 2.77", "C182": "H185 1.09, H183 1.09, H184 1.10, Zr155 2.49"}, "hirshfeld_charges_e": {"O114": -0.29, "O128": -0.27, "H135": 0.05, "C182": -0.26}, "gap_eV": {"r²SCAN+rVV10": 2.92, "HSE06-D3(BJ)": 3.62}, "dipole_e_Å": -0.07, "other_bonds_since_the_reactants": "O121–Zr155 formed, and Zr155–C156, Zr155–C157, Zr155–C159, Zr155–C169, Zr155–C170, Zr155–C172 and Zr155–C174 parted"}, {"state": "the path's end", "is": "a minimum", "energy_eV": -2.05, "lengths_Å": {"H135–C182": 1.09, "Zr155–O114": 2.08, "O114–H135": 5.09, "Zr155–C182": 6.44, "Zr155–O128": 2.3}, "bonded_neighbours_Å": {"O114": "Al110 1.79, Al100 1.90, Zr155 2.08", "O128": "H151 0.99, Al109 1.85, Al100 2.03, Zr155 2.30", "H135": "C182 1.09", "Zr155": "O187 2.02, O114 2.08, O128 2.30, O121 2.36, C173 2.50, C159 2.56, C160 2.56, C157 2.59, C161 2.61, C156 2.62", "C182": "H185 1.09, H135 1.09, H183 1.09, H184 1.09"}, "hirshfeld_charges_e": {"O114": -0.4, "O128": -0.27, "H135": 0.04, "C182": -0.16}, "gap_eV": {"r²SCAN+rVV10": 3.28, "HSE06-D3(BJ)": 4.07}, "dipole_e_Å": 0.34, "other_bonds_since_the_reactants": "O121–Zr155 formed, and Zr155–C169, Zr155–C170, Zr155–C172 and Zr155–C174 parted"}, {"state": "the surface after the step", "is": "a minimum", "lengths_Å": {"Zr155–O114": 2.08, "Zr155–O128": 2.3}, "stiff_vibrations_per_cm": [3384], "bonded_neighbours_Å": {"O114": "Al110 1.79, Al100 1.90, Zr155 2.08", "O128": "H151 0.99, Al109 1.85, Al100 2.03, Zr155 2.30", "Zr155": "O187 2.03, O114 2.08, O128 2.30, O121 2.36, C173 2.50, C160 2.56, C159 2.56, C157 2.59, C161 2.61, C156 2.61"}, "hirshfeld_charges_e": {"O114": -0.4, "O128": -0.27}, "gap_eV": {"r²SCAN+rVV10": 3.26, "HSE06-D3(BJ)": 4.05}, "band_edges_from_the_vacuum_eV": {"r²SCAN+rVV10": {"highest_filled": -4.93, "lowest_empty": -1.67}, "HSE06-D3(BJ)": {"highest_filled": -5.33, "lowest_empty": -1.28}}, "dipole_e_Å": 0.33, "other_bonds_since_the_reactants": "O121–Zr155 formed, and Zr155–C169, Zr155–C170, Zr155–C172 and Zr155–C174 parted"}, {"state": "the leaving gas", "is": "a molecule of CH₄", "lengths_Å": {"H135–C182": 1.09}, "bonded_neighbours_Å": {"H135": "C182 1.09", "C182": "H135 1.09, H184 1.09, H183 1.09, H185 1.09"}, "bader_charges_e": {"H135": 0.0, "C182": 0.06}, "hirshfeld_charges_e": {"H135": 0.04, "C182": -0.16}, "homo_lumo_gap_eV": {"r²SCAN+rVV10": 9.68, "HSE06-D3(BJ)": 10.15}}]}, "structures": {"about": "Positions in Å of the reacting groups and the atoms that hold them, with the vacuum along +z. The slab is periodic in its plane, so two bonded atoms may be printed a cell apart. The minima and saddles are r²SCAN+rVV10's.", "the path's start": "Al100 1.80 5.22 11.32; Al109 3.61 3.11 11.69; Al110 2.67 7.80 11.71; O114 1.52 6.64 12.56; O121 0.67 4.18 12.61; O128 3.13 4.62 12.72; H135 1.79 6.65 13.50; H151 3.89 5.23 12.80; Zr155 1.72 4.41 14.58; C156 -0.45 3.69 17.19; C157 -1.49 3.53 16.24; C158 -2.45 2.39 16.15; C159 -1.38 4.59 15.33; C160 -0.26 5.40 15.68; C161 0.30 4.83 16.87; H162 -0.26 3.02 18.02; H163 -1.98 1.48 15.77; H164 -3.29 2.63 15.48; H165 -2.88 2.13 17.12; H166 -2.07 4.84 14.54; H167 -0.14 6.43 15.37; H168 1.07 5.27 17.49; C169 5.70 2.73 15.47; C170 6.01 4.11 15.72; C171 7.38 4.72 15.75; C172 4.82 4.76 15.98; C173 3.72 3.82 15.86; C174 4.34 2.54 15.59; H175 6.44 1.97 15.23; H176 7.93 4.41 16.64; H177 7.32 5.82 15.77; H178 7.98 4.41 14.89; H179 4.73 5.79 16.28; H180 2.91 3.86 16.61; H181 3.83 1.59 15.50; C182 2.44 6.55 15.30; H183 3.45 6.82 14.97; H184 1.81 7.44 15.15; H185 2.51 6.44 16.38; C186 1.21 1.47 15.88; O187 1.25 2.52 14.95; H188 1.70 0.57 15.48; H189 0.18 1.22 16.14; H190 1.73 1.74 16.81", "the saddle": "Al100 1.81 5.23 11.30; Al109 3.60 3.11 11.68; Al110 2.67 7.79 11.73; O114 1.57 6.62 12.66; O121 0.71 4.26 12.59; O128 3.17 4.64 12.66; H135 1.84 6.96 13.68; H151 3.95 5.24 12.68; Zr155 1.72 4.96 14.47; C156 -0.40 4.25 17.25; C157 -1.43 3.93 16.34; C158 -2.38 2.77 16.41; C159 -1.39 4.88 15.32; C160 -0.32 5.79 15.56; C161 0.28 5.39 16.80; H162 -0.17 3.69 18.15; H163 -1.91 1.82 16.10; H164 -3.25 2.93 15.77; H165 -2.75 2.61 17.43; H166 -2.08 4.96 14.49; H167 -0.30 6.80 15.15; H168 1.00 5.95 17.38; C169 5.74 3.55 15.50; C170 6.01 4.96 15.65; C171 7.38 5.56 15.68; C172 4.80 5.60 15.85; C173 3.73 4.62 15.80; C174 4.38 3.34 15.62; H175 6.50 2.80 15.32; H176 7.78 5.60 16.70; H177 7.38 6.59 15.29; H178 8.08 4.96 15.10; H179 4.68 6.65 16.06; H180 2.92 4.69 16.54; H181 3.89 2.38 15.61; C182 2.23 7.30 15.14; H183 3.15 7.84 14.89; H184 1.44 8.06 15.20; H185 2.37 6.95 16.17; C186 1.36 2.06 15.90; O187 1.40 3.08 14.95; H188 1.91 1.18 15.54; H189 0.32 1.76 16.09; H190 1.80 2.37 16.85", "the path's end": "Al100 1.81 5.26 11.32; Al109 3.58 3.12 11.69; Al110 2.66 7.77 11.80; O114 1.65 6.58 12.67; O121 0.69 4.34 12.68; O128 3.22 4.65 12.65; H135 3.86 10.38 15.25; H151 4.02 5.22 12.61; Zr155 1.91 5.42 14.38; C156 0.90 5.67 16.78; C157 -0.19 5.75 15.87; C158 -1.34 4.80 15.75; C159 -0.01 6.94 15.13; C160 1.18 7.58 15.55; C161 1.72 6.80 16.59; H162 1.06 4.88 17.50; H163 -1.01 3.76 15.71; H164 -1.91 5.02 14.85; H165 -2.01 4.89 16.61; H166 -0.67 7.26 14.34; H167 1.61 8.47 15.12; H168 2.63 7.02 17.14; C169 6.32 4.80 15.46; C170 6.22 6.22 15.64; C171 7.38 7.16 15.73; C172 4.88 6.53 15.77; C173 4.09 5.33 15.60; C174 5.05 4.26 15.45; H175 7.25 4.24 15.37; H176 7.10 8.09 16.24; H177 7.75 7.44 14.74; H178 8.21 6.71 16.29; H179 4.50 7.52 15.99; H180 3.32 5.11 16.35; H181 4.79 3.20 15.44; C182 4.45 11.19 15.67; H183 5.13 11.57 14.91; H184 3.79 11.99 16.02; H185 5.02 10.82 16.52; C186 1.76 2.64 16.04; O187 1.81 3.47 14.92; H188 1.91 1.59 15.76; H189 0.78 2.70 16.55; H190 2.54 2.89 16.78"}, "notes_on_the_results": {"doubts": ["The path's start lies 1.52 eV above the adsorbed complex. No path up to it was converged, so a higher saddle may lie there. Or a much easier way may start from that complex.", "Another proposed path, which might be lower, came to nothing in DFT. It reacted in another way first.", "In the saddle the molecule comes within 2.5 Å of its periodic image, so the values are those of a crowded layer.", "The path starts where Zr155–C156, Zr155–C157, Zr155–C169, Zr155–C170, Zr155–C172 and Zr155–C174 parted already. No path up to there was converged, so a higher saddle may come first."]}, "run_times": ["search for the step's paths with the learned potential PET-MAD and D3(BJ) (190 atoms): 10,676 s on 16 vCPUs (AMD EPYC).", "first guesses at the step's saddles with the learned potential PET-MAD and D3(BJ) (190 atoms): 937 s on 16 vCPUs (AMD EPYC).", "searches for saddles and their ends with a learned potential, and not DFT, 3 runs (190 atoms): 64 to 273 s each on one shared H100.", "turning groups about their bonds, with no energies: 5 s on 4 vCPUs (AMD EPYC).", "relaxations with a learned potential, and not DFT, 2 runs (185 to 190 atoms): 48 to 77 s each on one shared H100.", "checks of the proposed structures with the learned potential PET-MAD and D3(BJ), 2 runs (190 atoms): 69 to 969 s each on 8 vCPUs (AMD EPYC, Intel Xeon).", "r²SCAN+rVV10 relaxation in VASP, with the learned potential PET-MAD choosing the steps, 9 runs (154 to 190 atoms): 615 to 1,457 s each on 32 vCPUs (AMD EPYC, Intel Xeon).", "r²SCAN+rVV10 single point in VASP, after a rough start in RPBE, 17 runs (154 to 190 atoms): 422 to 3,026 s each on 32 vCPUs (AMD EPYC, Intel Xeon).", "r²SCAN+rVV10 relaxation of a molecule in VASP, with the learned potential PET-MAD choosing the steps, 3 runs (5 to 36 atoms): 78 to 4,364 s each on 8 vCPUs (AMD EPYC).", "r²SCAN+rVV10 single point of a molecule in VASP, after a rough start in RPBE, 5 runs (5 to 36 atoms): 40 to 343 s each on 8 vCPUs (AMD EPYC).", "r²SCAN+rVV10 search for saddles and their ends in VASP, with the learned potential PET-MAD choosing the steps, 3 runs (190 atoms): 23,059 to 38,562 s each on 32 vCPUs (AMD EPYC, Intel Xeon).", "search for the lowest product with the learned potential PET-MAD and D3(BJ) (190 atoms): 1,038 s on 16 vCPUs (Intel Xeon).", "relaxations with the learned potential PET-MAD and D3(BJ) (185 atoms): 596 s on 16 vCPUs (Intel Xeon).", "rev-vdW-DF2 single point of a molecule in VASP, after a rough start in RPBE, 2 runs (5 to 36 atoms): 50 to 2,372 s each on 8 vCPUs (Intel Xeon).", "RPBE single point of a molecule in VASP, after a rough start in RPBE, 2 runs (5 to 36 atoms): 20 to 488 s each on 8 vCPUs (AMD EPYC).", "HSE06-D3(BJ) single point of a molecule in VASP, after a rough start in RPBE, 2 runs (5 to 36 atoms): 36 to 182 s each on 8 vCPUs (AMD EPYC, Intel Xeon).", "rev-vdW-DF2 single point in VASP, after a rough start in RPBE, 5 runs (154 to 190 atoms): 317 to 1,114 s each on 16 vCPUs (AMD EPYC, Intel Xeon).", "RPBE single point in VASP, after a rough start in RPBE, 5 runs (154 to 190 atoms): 256 to 909 s each on 16 vCPUs (AMD EPYC, Intel Xeon).", "HSE06-D3(BJ) single point in VASP, after a rough start in RPBE, 5 runs (154 to 190 atoms): 426 to 5,200 s each on 32 vCPUs (AMD EPYC).", "r²SCAN+rVV10 force constants by finite differences in VASP, 5 runs (154 to 190 atoms): 3,928 to 23,183 s each on 32 vCPUs (AMD EPYC, Intel Xeon).", "r²SCAN+rVV10 force constants by finite differences in VASP, 2 runs (5 to 36 atoms): 501 to 4,152 s each on 8 vCPUs (AMD EPYC)."]}